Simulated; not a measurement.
{"formula": "Ti3VN4", "space_group": "Pm-3m", "property": "optical response and colour of a metal", "method": {"name": "r²SCAN", "program": "dft", "known_error": "In our tests on 21 metals, its reflectance near 633 nm missed the measured one by 4 percentage points in the median, but by 19 to 28 in copper, TiN and AuAl₂, and in an earlier test by 38 in VN."}, "notes": ["The spectrum is that of independent particles, without local fields or spin–orbit coupling. The free electrons' damping isn't calculated, but taken as 0.1 eV. The transitions between bands are smeared by 0.1 eV, and their lifetimes, which would smooth peaks and dips, are left out.", "A reflectance is a flat surface's at normal incidence, and the colour is that of its mirror reflection in daylight. They and ε are means over polarisations. The film is free-standing and has that mean ε, and the sunlight is AM1.5G. The sphere is far smaller than the wavelength, and a value for a range is a mean over photon energy.", "These are the figures of the magnetic order that is given, and can change much with that order. The plasma energy and colour can be far off if the moments are false.", "The lowest plasmon is taken as the first energy at which ε₁ rises through zero with an ε₂ under 2, or under 5 if that zero is sharp. The strongest peak of energy loss can lie far higher. Over 8 eV ε₁ often grazes zero, so the plasmon can be many eV wide, and another zero could have counted. Its energy hasn't been tested against measurement.", "The remaining notes are on the crystal's structure and ground state.", "r²SCAN can give a metal moments that are too large, or that the real one lacks, and can choose the wrong order."], "structure": {"cell": {"a": 4.22}, "sites": [["Ti", "3c", 0, 0.5, 0.5], ["V", "1a", 0, 0, 0], ["N", "1b", 0.5, 0.5, 0.5], ["N", "3d", 0.5, 0, 0]], "relaxed_in": "r²SCAN", "starting_structure": "an ordered model of a disordered alloy, made by putting other elements into a structure from the Materials Project or the Crystallography Open Database and relaxing it with the learned potential PET-OMat"}, "values": {"unscreened_plasma_energy_of_free_electrons_eV": 3.57, "lowest_plasmon_eV": 12.38, "interband_onset_eV": null, "reflectance_percent": {"450 nm": 36, "550 nm": 65, "633 nm": 67, "650 nm": 67}, "permittivity_at_633_nm": {"ε1": -11, "ε2": 13}, "interband_ε2": {"0.5 eV": 65, "0.75 eV": 44, "1 eV": 72, "1.25 eV": 30, "1.5 eV": 19, "2 eV": 12, "3 eV": 3.5, "5 eV": 7.6}, "plasmonic_quality_−ε1/ε2_at_633_nm": 0.82, "colour_CIELAB": {"L*": 84, "a*": -7, "b*": 26, "C*": 27}, "sunlight_absorbed_by_an_opaque_piece_percent": 36, "daylight_through_a_10_nm_film_percent": 43, "absorption_of_a_small_sphere_in_water_um2_per_um3": {"400 to 700 nm": 35, "700 to 1350 nm": 4.4}, "mean_interband_ε2_from_800_to_2500_nm": 45}, "ground_state": {"method": "r²SCAN", "program": "dft", "energy_above_hull_meV_per_atom": 1, "magnetic_order": "antiferromagnetic"}, "notes_on_the_results": {"notes": ["The mean ε₁ first rises through zero at 0.76 eV, but with an ε₂ of 47 that is too damped to count as a plasmon. The lowest zero that is sharp, or has little loss, is the plasmon at 12.38 eV.", "Up to 8 eV, the mean ε₂ of the transitions between bands has local peaks of 75 at 1.0 eV and 9.6 at 6.0 eV. It is already over 1 at 0.3 eV, the lowest energy that is looked at, so no onset is given. A clear window, in which it stays under 1 just above the plasmon, is looked for only where the plasmon lies under 5 eV.", "Between 0.5 and 5 eV, a small sphere of it in water absorbs with its most prominent peak at 2.66 eV, where its cross-section for each volume is 72 μm² per μm³ and ε is −2.6 + 3.7i. The sphere's plasmon needs ε₁ near −3.5 and a small ε₂."]}, "run_times": {"this_property": ["r²SCAN single point with independent-particle optics (16 atoms, 9×9×9 k-mesh, 93 empty bands, spin-polarised): 7.8 min on 16 vCPUs (AMD EPYC)."]}}